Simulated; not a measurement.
{"formula": "KNa2CeBr6", "space_group": "R3", "property": "relaxed structure and formation energy", "method": {"name": "r²SCAN+U (U = 1 eV on Ce)", "program": "dft", "known_error": "On oxides and halides of Ce and uranium in our tests, it missed measured formation enthalpies by 0.04 eV per atom on average."}, "notes": ["A learned potential took the relaxation's first steps, and DFT finished it. No distortion of lower symmetry was looked for, except any that an order of spins or orbitals brings, so the crystal may be unstable against one.", "The hull is built from a list of measured and predicted phases of these elements, in the same method. Most of those were relaxed by a learned potential and then loosely by DFT, which in a few left the potential's cell as it was.", "The energies of the metals with a U, and of O₂, F₂ and Cl₂, each have a shift that is fitted to measured formation enthalpies.", "A label such as Na1 counts that element's sites, in the structure's order.", "The formation energy is relative to bcc K, bcc Na, Ce's fitted energy and solid Br₂.", "Our list of phases has no other structure of this formula, so none was compared.", "The electrons with a U may settle in several states, and this is the lowest that a search found in this cell. The moment on Ce is the spin alone, without the orbital moment, which opposes the spin and is usually larger.", "In our tests on UO₂, CeO₂ and CeF₃, the gap in r²SCAN+U was about 1 to 3 eV too narrow (against the measured gaps in Chen and Kaltsoyannis, J. Phys. Chem. C 126, 11426, 2022; Lukens et al., Chemical Science, 2023; and Itoh et al., Journal of Luminescence, 2009).", "r²SCAN+U can choose the wrong magnetic order, or give one to a crystal that really has none."], "caution": "Some of these results are doubtful; see the notes after them.", "structure": {"cell": {"a": 7.601, "c": 20.643}, "sites": [["K", "3a", 0, 0, 0], ["Na", "3a", 0, 0, 0.1985], ["Na", "3a", 0, 0, 0.7088], ["Ce", "3a", 0, 0, 0.5145], ["Br", "9b", 0.0094, 0.3466, 0.778], ["Br", "9b", 0.066, 0.7126, 0.2736]], "relaxed_in": "r²SCAN+U (U = 1 eV on Ce)", "before_relaxation": {"source": "a calculated one from the Alexandria database", "space_group": "R3", "cell": {"a": 7.684, "c": 20.909}, "sites": [["K", "3a", 0, 0, 0], ["Na", "3a", 0, 0, 0.1989], ["Na", "3a", 0, 0, 0.7093], ["Ce", "3a", 0, 0, 0.5143], ["Br", "9b", 0.0055, 0.3472, 0.7781], ["Br", "9b", 0.0659, 0.7089, 0.2722]]}}, "values": {"formation_energy_eV_per_atom": -2.008, "energy_above_hull_meV_per_atom": 28, "band_gap_eV": 2.15, "gap_is_direct": true, "least_direct_gap_eV": 2.15, "density_g_per_cm3": 3.4, "volume_Å3_per_atom": 34.43, "magnetic_order": "ferromagnetic", "kind_of_order_is_decided_in_this_method": false, "net_moment_μB_per_formula_unit": 1.0, "dimensions_of_bonding": 3, "is_polar": true, "nearest_neighbours_Å": {"Na–Br": 2.92, "Ce–Br": 2.93, "K–Br": 3.21}, "neighbours": {"K": "6 Br (3 at 3.21 and 3 at 3.36 Å) [KBr₆ octahedron, angles 78 to 106°]", "Na1": "6 Br (3 at 2.92 and 3 at 3.04 Å) [NaBr₆ octahedron, angles 83 to 95°]", "Na2": "6 Br (3 at 2.97 and 3 at 3.06 Å) [NaBr₆ octahedron, angles 78 to 99°]", "Ce": "6 Br at 2.93 Å [CeBr₆ octahedron, angles 82 to 98°]", "Br1": "1 Ce at 2.93 Å, 2 Na at 2.97 and 3.04 Å and 1 K at 3.36 Å", "Br2": "2 Na at 2.92 and 3.06 Å, 1 Ce at 2.93 Å and 1 K at 3.21 Å"}, "lowest_mixture_of_other_formulas": [{"formula": "NaBr", "space_group": "Fm-3m", "share_of_atoms": 0.4, "formation_energy_eV_per_atom": -1.807, "structure_is_from": "the Materials Project"}, {"formula": "K2CeBr5", "space_group": "Pnma", "share_of_atoms": 0.4, "formation_energy_eV_per_atom": -2.16, "structure_is_from": "the Materials Project"}, {"formula": "CeBr3", "space_group": "P6_3/m", "share_of_atoms": 0.2, "formation_energy_eV_per_atom": -2.246, "structure_is_from": "the Materials Project"}], "energy_above_that_mixture_meV_per_atom": 28}, "notes_on_the_results": {"notes": ["Through its 6 Br, Na1 shares edges with 3 Ce, and corners with 6 Na (Na–Br–Na 130 to 145°). Through its 6 Br, Na2 shares a face with 1 Ce, and corners with 6 Na (Na–Br–Na 130 to 145°) and 3 Ce. Through its 6 Br, Ce shares a face with 1 Na, edges with 3 Na, and corners with 3 Na. That count leaves out K.", "The magnetic order is undecided, since the lowest states are too close to rank with confidence. The spins lie 7.6 Å or more apart and hardly couple, so they would be paramagnetic at all but the lowest temperatures.", "Occupations of the f shells' natural orbitals, out of 1 for each spin, with U = 1 eV on Ce: Ce, majority 1.00, 0.03 × 3, 0.01 × 3 and minority 0.02 × 3, 0.01 × 3, 0.00.", "The band gap is direct, at a point near k = (0.45, −0.35, 0.54). Both edges of the gap belong to the majority spin. The valence bands are as high at the zone-boundary point k = (0.5, 0, 0.5), to within 0.01 eV. The conduction bands are as low at the zone-boundary point k = (0, 0, 1.5), to within 0.01 eV. Here k is in the reciprocal axes of the conventional cell."]}, "run_times": {"relaxation_and_ground_state": ["The learned potential PET-MAD, first guess at the structure, which DFT may not use (10 atoms): 15 s on 4 vCPUs (Intel Xeon).", "r²SCAN+U single point, 9 runs: from 9 s (10 atoms, 16 k-points, spin-polarised, light settings) to 72 s (10 atoms, 3×3×3 k-mesh, spin-polarised) on 4 vCPUs (Intel Xeon), summing to 4.1 min.", "r²SCAN+U single point, 8 runs (spin-polarised): from 19 s (20 atoms, 16 k-points, light settings) to 9.1 min (40 atoms, 64 k-points) on 16 vCPUs (Intel Xeon), summing to 14 min.", "r²SCAN+U search for the lowest filling of the orbitals, 2 runs (10 atoms, 2×2×2 k-mesh, spin-polarised, light settings): 10 to 81 s each on 4 vCPUs (Intel Xeon).", "r²SCAN+U relaxation (10 atoms, 3×3×3 k-mesh, spin-polarised, 5 steps): 34 s on 16 vCPUs (Intel Xeon).", "r²SCAN+U single point with band energies, 2 runs (10 atoms, 256 k-points, spin-polarised): 50 s (bands at 58 k-points) and 55 s (bands at 52 k-points) on 16 vCPUs (Intel Xeon).", "Together these used 4.7 vCPU-hours."]}}